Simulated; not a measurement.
{"material": "amorphous Ge₃₆S₃₆Te₂₈", "family": "selector and phase-change alloys", "design": {"base": "Te", "second": "Ge", "second_percent": 36, "third": "S", "third_percent": 36, "fourth": null, "fourth_percent": 0}, "nominal_atomic_percent": {"Ge": 36.0, "S": 36.0, "Te": 28.0}, "method": "One cell of this glass, which learned potentials quenched from the melt and DFT then relaxed. One cell's values scatter about the glass's. The melts were cooled under a load, which was chosen to bring six trial glasses near their measured densities. So fast a quench leaves more disorder than a real glass has, and the composition may really crystallise or unmix. VASP then calculated the cells in r²SCAN+rVV10 at one k-point, without spin. A cell counts as relaxed if no force is over 0.15 eV/Å. A learned potential proposes how the ions follow a strain or a field, and directions in which it slides are pinned. That can leave one cell's modulus a fifth too high. The moduli are Voigt's averages, an upper bound. Neighbours are counted within 0.4 Å of the sum of their covalent radii but not across four-membered rings, and their means are over the atoms. The mean bond length averages each kind of bond's median. The formation energy is from the elements' crystals and molecules, whose runs had their own cutoff and k-meshes, with no correction. The electrons' responses are plain r²SCAN's. The spectrum is of independent electrons on a finer mesh, with the empty bands raised by HSE06's shift. Tauc's line is fitted where α is 100,000 to 400,000 per cm. The index is at 1550 nm, from that spectrum alone. The index leaves out the defects' absorption, below the Tauc gap or under 0.25 eV in r²SCAN. A nearly gapless cell's index can be a fifth from the others'.", "check_against_measurements": {"summary": "Against measurements on chalcogenide films and glasses, this method's mean error, and its root-mean-square error in a change, were: density 3% low and 4% (32 cases, and 1 with no value); Young's modulus 14% low and 20% (32 cases); index 7% high and 11% (18 cases); dielectric constant κ 4% high and 24% (8 cases, and 2 with no value); Tauc gap 22% low and 29% (27 cases). Over amorphous materials of all sorts, they were 1% high and 2% for 50 bond lengths, and 1% high and 13% for 53 coordination numbers. Between like materials the Tauc gap did no better than predicting no change. There were too few cases to judge dielectric constant κ. No formation energy or thermal conductivity was compared.", "properties": {"density": {"bar": "met", "least_change_taken_as_resolved": "10%"}, "Young's modulus": {"bar": "missed, with an error in a change of 20%, against a bar of 13% and 44% for predicting no change", "least_change_taken_as_resolved": "22%"}, "refractive index": {"bar": "missed, with an error in a change of 11%, against a bar of 3.5% and 22% for predicting no change", "least_change_taken_as_resolved": "13%"}, "mean bond length": {"bar": "missed, with an error in a change of 2.7% among films, against a bar of 2% and 22% for predicting no change", "least_change_taken_as_resolved": "4%"}, "mean coordination number": {"bar": "missed, with an error in a change of 13% (15% among films), against a bar of 10% and 69% for predicting no change", "least_change_taken_as_resolved": "17%"}}, "failed": {"Tauc gap, between like materials": "an error in a change of 29%, against a bar of 9% and 24% for predicting no change"}}, "atoms_in_the_cell": {"Ge": 36, "S": 36, "Te": 28}, "density_g_per_cm3": 3.92, "youngs_modulus_gpa": 16.932, "mean_coordination": 2.7, "mean_bond_length_angstrom": 2.423, "formation_energy_ev_per_atom": -0.133, "static_dielectric_constant": 10.705, "refractive_index": 2.792, "tauc_gap_ev": 0.795, "bulk_modulus_gpa": 12.913, "shear_modulus_gpa": 6.606, "electronic_dielectric_constant": 7.401, "hse06_gap_between_levels_at_gamma_ev": 1.388, "failures": [], "structure_from_the_learned_potential": {"cubic_cell_side_angstrom": 14.382, "positions_angstrom": {"Ge": [[1.501, 12.584, 11.657], [12.554, 12.731, 2.647], [9.484, 8.531, 5.453], [9.734, 14.304, 8.781], [12.381, 5.903, 13.122], [0.026, 4.865, 10.264], [0.38, 2.518, 13.326], [8.103, 5.615, 4.587], [6.591, 2.131, 13.84], [2.66, 5.337, 8.109], [11.564, 11.367, 4.467], [14.221, 1.605, 7.153], [11.683, 0.516, 14.053], [5.926, 9.827, 0.505], [1.406, 0.89, 3.848], [3.527, 8.038, 2.399], [7.072, 10.171, 11.584], [8.727, 0.277, 11.954], [7.478, 13.376, 9.123], [0.397, 5.103, 5.189], [9.58, 11.429, 7.289], [12.051, 6.312, 2.787], [2.755, 10.591, 12.304], [6.64, 3.61, 7.145], [0.192, 12.941, 5.391], [14.081, 9.194, 11.759], [8.696, 7.529, 10.172], [0.715, 7.689, 2.943], [2.997, 8.034, 9.85], [6.582, 8.606, 3.714], [4.23, 1.909, 1.522], [2.581, 13.439, 5.894], [13.101, 12.924, 13.487], [2.036, 11.356, 8.816], [7.499, 2.737, 2.607], [5.944, 6.269, 10.197]], "S": [[9.772, 6.365, 5.841], [0.368, 12.811, 3.122], [3.622, 7.467, 7.838], [9.493, 14.31, 13.982], [8.086, 3.326, 0.546], [2.275, 6.225, 2.264], [6.594, 10.491, 2.529], [1.429, 9.05, 13.183], [3.358, 13.973, 3.867], [4.561, 2.938, 13.836], [2.547, 13.393, 9.919], [9.766, 12.438, 5.307], [6.931, 7.64, 8.757], [7.728, 6.898, 2.791], [9.165, 9.587, 10.812], [3.713, 10.166, 10.233], [14.373, 7.336, 5.057], [4.131, 6.904, 11.418], [13.453, 7.637, 1.519], [12.403, 2.327, 13.009], [4.584, 7.982, 4.345], [7.432, 11.526, 7.891], [5.398, 3.209, 3.05], [1.914, 9.561, 2.652], [10.414, 9.364, 7.302], [7.513, 12.812, 11.326], [7.371, 9.155, 5.695], [7.3, 1.989, 11.761], [9.022, 3.703, 3.91], [7.774, 9.642, 13.703], [10.948, 12.446, 8.7], [6.236, 5.342, 5.775], [7.685, 6.075, 11.603], [13.058, 0.231, 5.802], [10.45, 0.821, 10.688], [4.826, 7.893, 0.594]], "Te": [[13.503, 0.891, 9.541], [3.741, 11.359, 6.763], [1.176, 2.334, 10.618], [11.863, 8.412, 12.745], [1.729, 2.733, 1.954], [13.422, 11.738, 11.063], [6.197, 14.242, 0.892], [10.101, 1.548, 6.82], [13.367, 4.096, 7.19], [4.981, 4.046, 9.177], [11.964, 0.842, 2.219], [2.931, 4.78, 5.514], [1.13, 13.908, 13.865], [4.311, 11.681, 14.014], [11.03, 6.699, 9.27], [7.855, 0.183, 2.997], [10.568, 9.285, 3.25], [0.532, 5.394, 13.029], [0.389, 8.05, 9.533], [13.64, 3.979, 3.157], [8.99, 3.589, 8.24], [10.786, 5.326, 0.644], [12.384, 11.052, 0.689], [13.445, 10.767, 6.164], [5.917, 1.289, 6.186], [5.33, 0.345, 8.702], [11.509, 4.566, 10.956], [2.42, 1.559, 6.795]]}}, "structure_relaxed_by_dft": {"cubic_cell_side_angstrom": 14.596, "positions_angstrom": {"Ge": [[1.351, 12.581, 11.626], [12.671, 12.949, 2.685], [9.587, 8.718, 5.568], [9.946, 14.491, 9.027], [12.218, 6.136, 13.525], [14.123, 4.819, 11.006], [14.334, 2.397, 13.82], [8.236, 5.703, 4.738], [6.793, 2.232, 14.136], [2.845, 5.685, 7.867], [11.784, 11.559, 4.536], [14.522, 1.678, 7.326], [11.633, 0.377, 14.489], [5.976, 9.823, 0.441], [1.322, 1.148, 3.843], [3.55, 8.153, 2.43], [7.178, 10.079, 11.753], [8.82, 0.223, 12.225], [7.718, 13.556, 9.307], [0.454, 5.174, 5.115], [9.845, 11.61, 7.461], [12.228, 6.673, 2.991], [2.863, 10.785, 12.324], [6.792, 3.627, 7.265], [0.246, 13.205, 5.418], [0.127, 8.859, 11.709], [8.925, 7.477, 10.272], [0.703, 7.915, 3.012], [3.371, 8.163, 9.838], [6.679, 8.707, 3.746], [4.359, 2.334, 1.571], [2.669, 13.782, 5.806], [12.674, 13.084, 13.197], [2.229, 11.59, 8.626], [7.665, 2.862, 2.707], [6.205, 6.282, 10.194]], "S": [[9.874, 6.533, 5.999], [0.288, 13.162, 3.138], [3.994, 7.724, 7.768], [9.376, 14.447, 14.304], [8.378, 3.333, 0.64], [2.19, 6.415, 2.223], [6.668, 10.54, 2.46], [1.859, 8.995, 13.167], [3.304, 14.514, 3.785], [4.836, 3.247, 14.109], [2.502, 13.519, 9.982], [10.003, 12.614, 5.474], [7.269, 7.581, 8.74], [7.901, 6.989, 2.923], [9.334, 9.488, 11.057], [3.8, 10.373, 10.178], [0.048, 7.426, 5.13], [4.649, 7.254, 11.457], [13.597, 7.99, 1.658], [12.005, 2.464, 13.646], [4.69, 7.994, 4.34], [7.676, 11.72, 8.043], [5.579, 3.483, 3.138], [2.007, 9.74, 2.763], [10.549, 9.49, 7.447], [7.686, 12.991, 11.503], [7.44, 9.328, 5.737], [7.367, 1.94, 12.029], [9.178, 3.783, 4.073], [7.788, 9.403, 13.847], [11.19, 12.624, 8.913], [6.36, 5.38, 5.897], [7.914, 5.908, 11.587], [13.349, 0.212, 6.053], [10.545, 0.848, 10.952], [4.815, 7.938, 0.609]], "Te": [[13.658, 0.992, 9.677], [4.19, 11.983, 6.68], [0.874, 2.431, 11.136], [12.391, 8.591, 12.748], [1.817, 2.937, 1.952], [14.07, 11.124, 10.577], [5.996, 0.116, 1.043], [10.268, 1.501, 7.012], [13.779, 4.223, 7.249], [4.998, 4.184, 9.165], [11.78, 0.758, 2.494], [3.03, 4.938, 5.322], [0.623, 13.934, 13.687], [4.55, 11.759, 14.017], [11.226, 6.536, 9.535], [7.775, 0.273, 3.072], [10.667, 9.491, 3.352], [0.081, 5.254, 13.669], [0.926, 7.129, 9.861], [13.827, 4.199, 3.036], [9.209, 3.668, 8.262], [10.612, 6.07, 0.88], [12.398, 11.402, 0.659], [13.748, 10.973, 6.14], [6.062, 1.24, 6.407], [5.636, 0.431, 8.989], [11.188, 4.626, 11.535], [2.483, 1.529, 7.032]]}}, "run_times": ["melt and quench on a learned NEP in LAMMPS, and an anneal on PET-MAD-S 1.6, 6 runs (100 atoms): 1,160 to 1,231 s each on 4 vCPUs (AMD EPYC).", "r²SCAN+rVV10 relaxation in VASP, 6 runs (100 atoms): 561 to 2,562 s each on 16 vCPUs (AMD EPYC).", "r²SCAN response to a field in VASP, 4 runs (100 atoms): 1,311 to 2,131 s each on 16 vCPUs (AMD EPYC, Intel Xeon).", "r²SCAN+rVV10 force constants in VASP, 4 runs (100 atoms): 567 to 896 s each on 16 vCPUs (AMD EPYC, Intel Xeon).", "r²SCAN+rVV10 elastic constants in VASP, 6 runs (100 atoms): 937 to 2,068 s each on 16 vCPUs (AMD EPYC).", "HSE06 levels in VASP, 4 runs (100 atoms): 150 to 265 s each on 16 vCPUs (AMD EPYC, Intel Xeon).", "r²SCAN optical spectrum in VASP, 4 runs (100 atoms): 489 to 1,478 s each on 16 vCPUs (AMD EPYC)."]}